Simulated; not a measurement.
{"formula": "CrPaRuO6", "space_group": "P-31c", "property": "refractive index and optical absorption", "method": {"name": "r²SCAN+U by independent particles, moved to HSE06's gap, without excitons, local fields, phonons or spin–orbit coupling", "program": "dft", "known_error": "We have no test on magnets, and in our tests on 54 other crystals with direct gaps over 1.2 eV, it missed the refractive index measured below the gap by 3% on average."}, "notes": ["Spin–orbit coupling, which is left out, may change the gap and this spectrum.", "The onsets share the error of HSE06's gap. In our tests on 44 magnetic insulators of 3d metals, HSE06 missed the measured gap, mostly an edge of absorption, by 0.7 eV on average, and was usually too wide.", "Coordinates of k are in the reciprocal axes of the conventional cell.", "The remaining notes are on the crystal's structure and ground state.", "Few compounds of Pa have been made, so a missing competing phase is likelier than usual.", "The magnetic orders were compared without spin–orbit coupling, which is strong on Ru, and can change which is lowest.", "r²SCAN+U can choose the wrong magnetic order, or give one to a crystal that really has none."], "caution": "Some of these results are doubtful; see the notes after them.", "structure": {"cell": {"a": 5.266, "c": 8.619}, "sites": [["Cr", "2c", "1/3", "2/3", 0.25], ["Pa", "2d", "2/3", "1/3", 0.25], ["Ru", "2b", 0, 0, 0], ["O", "12i", 0.0273, 0.3371, 0.1251]], "relaxed_in": "r²SCAN+U (U = 1 eV on Cr)", "starting_structure": "a calculated one from the Alexandria database"}, "values": {"refractive_index_at_long_wavelengths": 2.79, "electronic_permittivity": 7.78, "refractive_index_at_589_nm": 1.7, "refractive_index_at_589_nm_by_polarisation": {"across c": 1.77, "along c": 1.25}, "birefringence_at_long_wavelengths": 0.116, "birefringence_at_589_nm": 0.725, "abbe_number": null, "onset_of_direct_absorption_at_1_per_μm_eV": 1.69, "onset_above_band_gap_eV": 0.06, "onset_of_direct_absorption_at_10_per_μm_eV": 1.79, "direct_absorption_at_589_nm_per_μm": 33, "efficiency_of_an_ideal_solar_cell_0.5_μm_thick_by_direct_absorption_percent": 24.7}, "ground_state": {"method": "r²SCAN+U", "program": "dft", "energy_above_hull_meV_per_atom": 213, "magnetic_order": "ferrimagnetic", "kind_of_order_is_decided_in_this_method": false}, "notes_on_the_results": {"notes": ["Every transition is moved up by 1.43 eV, which makes the least direct gap 1.68 eV, as in HSE06. The band gap in HSE06 is 1.63 eV, and without phonons nothing is absorbed between the two.", "The transition across r²SCAN+U's least direct gap, at a point near k = (0.23, 0.23, 0.33), is weak: its Kane energy 2|p|²/m is 0.01 eV, as a mean over polarisations (0.02 across c and 0.00 along c). No transition at that point up to 3.0 eV higher has a mean Kane energy of 1 eV.", "The polarisations' onsets lie close together: their spread, from where one reaches 1 per μm to where all do, is 0.08 eV.", "Up to 9 eV, the mean ε₂, smoothed by 0.1 eV, has peaks of 11 at 1.9 eV, 4.1 at 3.2 eV and 6.8 at 8.2 eV.", "Light of 589 nm lies above the direct gap, so the index there is the real part of a complex one, which we haven't tested and which can change fast with the wavelength. The mean index doesn't rise from 656 nm to 486, where it is 4.04 and 2.53, so it has no Abbe number.", "The mean indices, the absorption, its onsets and the efficiency are from n and k averaged over the three principal polarisations, whose permittivities are the eigenvalues of the complex tensor. The electronic permittivity is the mean of those eigenvalues in the static limit, and so needn't be the mean index squared. At 589 nm the three polarisations have indices of 1.25, 1.87 and 1.97, and coefficients 4πk/λ of 56, 36 and 7.6 per μm. The calculated state has less symmetry than the space group, so the principal polarisations aren't those that the space group singles out, and this spectrum is that of one domain. A figure across c is from ε averaged over that plane. Where the polarisations differ much, a real film or powder can be far from their mean, depending on its grains' size and orientation. Strong transitions at lower photon energies push at least one polarisation's ε₁ near or below zero there. Local fields and those transitions' lifetimes would move and weaken that resonance, so the values at this wavelength are only rough.", "Sunlight (AM1.5G) offers 24.7 mA/cm² above the band gap of 1.63 eV, of which a film 500 nm thick on a mirror, with no reflection at its front, absorbs 20.3. With only the radiative loss of a perfect absorber with that gap, a film's efficiency would be 24.7%. That is as uncertain as the absorption near the edge.", "The shift exceeds the gap that it corrects, so the strength of the absorption near the edge is uncertain. Where that absorption is strong, the index is uncertain too, even at long wavelengths. In a magnet one shift for all transitions is crude, and those within an ion's own shell, which colour many such crystals, are missing. Its magnetic order, with its orbitals, has less symmetry than the given structure, and so adds to any difference between polarisations. Domains, or warmth, would average that part out. With Pa, spin–orbit coupling could lower the edge by anything from almost nothing to about 1.2 eV, and no value from this spectrum is corrected for that. If p, d or f levels of Pa form a band edge, spin–orbit coupling mixes them, which can brighten a weak or forbidden transition, though not one that parity forbids. r²SCAN+U misplaces the f levels of Pa, so the transitions from or to them are unreliable.", "The order of its spins splits polarisations that the given structure makes alike, so the spread of the onsets is unsure, and the birefringence may owe something to that order.", "HSE06 can hold up moments and open a false gap in a compound of a 4d or 5d metal that is really a metal, as many ruthenates and molybdates are.", "The remaining notes are on the crystal's structure and ground state.", "The magnetic order is undecided, since the states that were compared may fill their orbitals differently.", "A distortion to a lower symmetry strains the crystal by up to 0.8% and shifts atoms by up to 0.02 Å, which is averaged out in the structure that is given.", "The crystal has moments on Ru, which has no U, and in our tests on such compounds so narrow a gap in r²SCAN+U was typically a seventh of HSE06's."]}, "run_times": {"this_property": ["HSE06 single point with band energies (18 atoms, 32 k-points, bands at 7 k-points, spin-polarised): 6.5 min on 16 vCPUs (Intel Xeon).", "r²SCAN+U single point with independent-particle optics, 2 runs (18 atoms, 180 k-points, spin-polarised): 99 s (1 k-point for the optics, 65 empty bands) and 23 min (92 empty bands, k·p interpolation between the k-points) on 16 vCPUs (Intel Xeon).", "Together these used 8.3 vCPU-hours."]}}